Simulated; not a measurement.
{"formula": "Sr6Sn2NF", "space_group": "Fm-3m", "property": "refractive index and optical absorption", "method": {"name": "r²SCAN+rVV10 by independent particles, moved to HSE06's gap, without excitons, local fields, phonons or spin–orbit coupling", "program": "dft", "known_error": "In our test on PbTe, whose gap spin–orbit coupling nearly closes, this method falsely made it a solar cell of 28% efficiency."}, "notes": ["The remaining notes are on the crystal's structure and ground state.", "The ground state's two gaps alone don't show whether spin–orbit coupling has inverted the bands.", "With spin–orbit coupling a gap in r²SCAN+rVV10 is usually too narrow, unless the bands are inverted, so it needn't be nearer the real one than the gap without."], "caution": "Some of these results are doubtful; see the notes after them.", "values": {"refractive_index_at_long_wavelengths": 4.05, "electronic_permittivity": 16.4, "refractive_index_at_589_nm": 3.31, "abbe_number": null, "onset_of_direct_absorption_at_1_per_μm_eV": 0.32, "onset_above_band_gap_eV": 0.0, "onset_of_direct_absorption_at_10_per_μm_eV": 1.1, "direct_absorption_at_589_nm_per_μm": 28, "efficiency_of_an_ideal_solar_cell_0.5_μm_thick_by_direct_absorption_percent": 5.9}, "structure": {"cell": {"a": 10.383}, "sites": [["Sr", "24e", 0.2422, 0, 0], ["Sn", "8c", 0.25, 0.25, 0.25], ["N", "4a", 0, 0, 0], ["F", "4b", 0.5, 0.5, 0.5]], "relaxed_in": "r²SCAN+rVV10", "starting_structure": "a calculated one from the Materials Project"}, "ground_state": {"method": "r²SCAN+rVV10", "program": "dft", "energy_above_hull_meV_per_atom": 0, "magnetic_order": "none"}, "notes_on_the_results": {"notes": ["Spin–orbit coupling takes much of HSE06's gap, so this spectrum, which lacks it, may be far from the real one.", "Every transition is moved up by 0.15 eV, which makes the least direct gap 0.32 eV, as in HSE06. That is also its band gap.", "The transition across r²SCAN+rVV10's least direct gap, at Γ, is allowed: its Kane energy 2|p|²/m is 4.04 eV, as a mean over polarisations. Several states lie at each end, and the Kane energy is summed over those at one end.", "Up to 7 eV, the mean ε₂, smoothed, has peaks of 12 at 3.3 eV, 9.6 at 4.5 eV and 3.5 at 6.1 eV.", "Light of 589 nm lies above the direct gap, so the index there is the real part of a complex one, which we haven't tested and which can change fast with the wavelength. The index doesn't rise from 656 nm to 486, where it is 3.37 and 3.29, so it has no Abbe number.", "Sunlight (AM1.5G) offers 68.7 mA/cm² above the band gap of 0.32 eV, of which a film 500 nm thick on a mirror, with no reflection at its front, absorbs 68.3. With only the radiative loss of a perfect absorber with that gap, a film's efficiency would be 5.9%.", "Spin–orbit coupling, which is left out, narrows the least direct gap by 0.13 eV, and may move the onsets by as much. A solar cell's efficiency could be far from this one.", "Spin–orbit coupling may invert these bands, which would make this spectrum's edge false.", "The onsets share the error of HSE06's gap. In our tests on 27 semiconductors to which it gave under 1 eV, HSE06 missed the measured gap by 0.2 eV on average.", "The remaining notes are on the crystal's structure and ground state.", "In r²SCAN+rVV10, a gap as narrow as this crystal's is often half the real one, or less."]}, "run_times": {"this_property": ["HSE06 single point (10 atoms, 4×4×4 k-mesh): 11 s on 16 vCPUs (AMD EPYC).", "HSE06 single point with band energies, 3 runs (10 atoms, 4×4×4 k-mesh, bands at 2 k-points): 17 to 23 s each on 16 vCPUs, summing to 59 s.", "r²SCAN+rVV10 single point with independent-particle optics, 2 runs (10 atoms, 5×5×5 k-mesh): 18 s (1 k-point for the optics, 44 empty bands) and 4.4 min (81 empty bands) on 4 vCPUs (AMD EPYC).", "Together these used 37 vCPU-minutes."]}}